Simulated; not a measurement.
{"formula": "RbV2O4(IO3)3", "space_group": "Ima2", "property": "orbital make-up of the electronic states", "method": {"name": "r²SCAN, with Löwdin's projections of the states", "program": "our DFT code", "known_error": "In our tests on 61 crystals, our DFT code and VASP agreed within 0.05 eV on a centre and 1 point on a share nine times in ten, but another choice of orbitals often changes a share by 10 to 60% of itself, and typically moves a centre by 0.1 eV, or by 0.3 for an early metal's d and 0.7 for a metal's p."}, "notes": ["Our DFT code projects the states on free atoms' orbitals, made orthogonal by Löwdin's method, and our own script averages over energy, so counts and shares are approximate.", "A shell's centre is the mean energy of the middle 80% of its filled states, over all its element's atoms, and its marks are the means around their 10% and 90% points. Its count includes its share of the bonds, so a formally empty shell has one too.", "What a shell has below the lowest energy that is counted, as in the 2s bands of N, O and F, is left out, so its count can be short.", "Energies are from the valence-band top, and states are counted down to −12 eV, or −17 for Rb 4p. A shell may have gaps between its marks, so its centre is a mean and needn't be a level. Weight in a distant band can pull a mark far out, and the centre too.", "The shares of the highest filled and the lowest empty state are means over any states that are degenerate with them. Those within 0.3 eV can differ, since a flatter band nearby can outweigh that state.", "The rest of the states lies in shells that aren't named, such as most elements' outer s, or in no orbital, as between the atoms. Most metals' empty p shells aren't projected on, so their neighbours' counts and shares take in part of that weight.", "These states are calculated without spin–orbit coupling, which would split I 5p and Rb 4p.", "The remaining notes are on the crystal's structure and ground state.", "The gap in r²SCAN is typically 20 to 30% too narrow, by our tests."], "values": {"filled_shells": {"Rb 4p": {"electrons_per_atom": 6.0, "centre_eV": -8.51, "lower_mark_eV": -8.6, "upper_mark_eV": -8.5}, "V 3d": {"electrons_per_atom": 2.9, "centre_eV": -3.59, "lower_mark_eV": -5.6, "upper_mark_eV": -1.7}, "I 5p": {"electrons_per_atom": 2.2, "centre_eV": -5.2, "lower_mark_eV": -7.1, "upper_mark_eV": -2.0}, "O 2p": {"electrons_per_atom": 4.8, "centre_eV": -2.54, "lower_mark_eV": -5.7, "upper_mark_eV": -0.8}}, "shares_within_0.3_eV_of_the_valence_band_top_percent": {"O 2p": 79, "I 5p": 7, "V 3d": 2, "the rest": 13}, "shares_within_0.3_eV_of_the_conduction_band_bottom_percent": {"V 3d": 78, "O 2p": 17, "I 5p": 3, "the rest": 2}, "shares_of_the_highest_filled_state_percent": {"O 2p": 79, "I 5p": 6, "V 3d": 2, "the rest": 13}, "shares_of_the_lowest_empty_state_percent": {"V 3d": 75, "O 2p": 15, "I 5p": 7, "the rest": 3}}, "structure": {"cell": {"a": 13.841, "b": 10.376, "c": 8.094}, "sites": [["Rb", "4b", 0.25, 0.1095, 0.0011], ["V", "8c", 0.129, 0.0168, 0.4815], ["I", "4b", 0.25, 0.726, 0.2239], ["I", "8c", 0.0099, 0.2453, 0.2513], ["O", "4a", 0, 0, 0.5231], ["O", "4b", 0.25, 0.5168, 0.9013], ["O", "4b", 0.25, 0.6618, 0.4291], ["O", "8c", 0.0316, 0.1618, 0.9339], ["O", "8c", 0.0975, 0.6525, 0.8088], ["O", "8c", 0.1028, 0.1165, 0.2825], ["O", "8c", 0.1494, 0.6234, 0.1452], ["O", "8c", 0.1527, 0.134, 0.6054]], "relaxed_in": "r²SCAN", "starting_structure": "a measured one from the Crystallography Open Database"}, "ground_state": {"method": "r²SCAN", "program": "our DFT code", "energy_above_hull_meV_per_atom": 1, "magnetic_order": "none"}, "notes_on_the_results": {"notes": ["The highest energy at which Rb 4p holds most of the states is −8.43 eV, and the next band begins 1.80 eV above that."]}, "run_times": {"this_property": ["Our DFT code, r²SCAN single point with density of states (38 atoms, 4×4×4 k-mesh, 9×9×9 k-mesh for the density of states): 4.4 min on 16 vCPUs (AMD EPYC)."]}}